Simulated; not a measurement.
{"material": "amorphous SiO₂/largely crystalline HfO₂ with an oxide layer of Sm", "family": "dipole layers between amorphous silica and largely crystalline hafnia", "design": {"dopant": "Sm", "codopant": null, "share": 50}, "added_cations_1e14_per_cm2": {"Sm": 7.26}, "method": "Learned potentials made this structure. NEP89 quenched the two films, and PET-MAD relaxed them, and then, with every mass set to 25 u, melted the middle of the stack at 5000 K, held it at 3200 K for 4.5 ps, cooled it to 1400 K in 9 ps and then to 100 K, and relaxed it. r²SCAN in our DFT code at 500 eV (PAW, Γ point, dipole correction) then relaxed it for up to 12 steps, towards 0.12 eV/Å. Atoms tagged 0 stayed where the potentials put them, and those tagged 2 moved as one body. The undoped stacks' and crystalline oxides' values were calculated beforehand in our DFT code, with the same PAW files. A threshold shift is the vacuum step of a blank, which is the same stack with a layer of HfO₂, less this stack's. The learned potential is poor for open 4f shells, so it melted Y in place of Sm, and only the DFT relaxation tells the two apart. There Sm is trivalent, with its 4f electrons held in the core, so their levels are left out of the gap.", "check_against_measurements": "This method missed its check: for six elements, differences between mean shifts were 0.32 V off, where 0.25 was allowed and predicting no change gives 0.44. That supports a large change's direction, and not its size. The other quantities are unchecked. No measured shift was compared for Sm.", "limits": "There is no silicon channel, gate metal or fixed charge, and the layer was put at the interface by hand. The potentials have no explicit long-range electrostatics. PET-MAD's energies favour large dipoles more than r²SCAN's do, so it probably exaggerates differences between layers. The slab's free faces can set its gap. The melt's height is fixed by an assumed volume for each oxide, which the added thickness mostly repeats.", "note": "This is one small glass. Its step scatters from glass to glass by 0.6 to 1.2 V, depending on the layer, so only the mean of many is a prediction. A state's shares are as our DFT code divides it among the atoms, and another division would give other shares.", "caution": "Some of these results are doubtful; see the notes after them.", "zero_of_the_shifts": "The blank only adds HfO₂ to HfO₂, which should shift nothing, yet its vacuum step lies 0.26 ± 0.05 V from that of the stack with no layer, for an unknown cause. So the zero of these shifts is unsure by about that much, and those from the blank were mostly more negative than the measured ones.", "threshold_shift_of_all_cells_V": {"mean": -0.612, "standard_error": 0.08, "cells": 127, "mean_from_the_stack_with_no_layer": -0.344}, "r2SCAN": {"vacuum_step_hafnia_less_silica_eV": -1.15, "slab_gap_eV": 3.912, "highest_filled_state_shares": {"Si": 0.0, "O": 0.95, "Hf": 0.04, "Sm": 0.0}, "lowest_empty_state_shares": {"Si": 0.01, "O": 0.55, "Hf": 0.06, "Sm": 0.38}, "threshold_shift_V": -0.358, "largest_force_left_eV_per_angstrom": 0.181, "dopants": {"Sm": {"effective_coordination_number": 5.4, "oxygen_bond_angstrom": 2.3, "share_of_its_oxygens_on_Si": 0.42, "share_of_its_oxygens_on_Hf": 0.61}}, "Si_O_Si_bridges": 42, "oxygens_on_one_Si": 12, "O_O_bonds": 0}, "structure_from_the_learned_potentials": {"cell_angstrom": [10.5, 10.5, 29.0], "elements": "Si O O O O O O Si O Si O O Si O Si Si O O O O O O O Si O Si Si Si O Si O O Si O Si O O O Si Si O O O O O O Si Si O O O O O O Si Si O O O O O Si Si O O O O Si O Si O Si O Hf Hf O Hf Hf Hf O O Hf Hf O O Hf Hf O Hf O O O O O O O Hf O Hf Hf O O O Hf O O O O O O Hf O O Hf O O O Hf O O O Hf O O O Hf O Hf O O O O O O O Hf Hf O Hf Hf O O O O Sm O O O Sm Sm Sm O O O O O Sm O O Sm O Sm O Sm", "tags": "00010101010100010110011010101001110000010110100111100011001011001011111012222121222122121121212221111221221122111111122222211221112121211221211111111111111111111111", "positions_angstrom": [[4.192, 7.309, 6.186], [10.113, 2.678, 6.862], [5.676, 0.878, 5.064], [4.432, 4.879, 11.933], [7.445, 2.252, 6.57], [3.807, 7.851, 12.544], [2.158, 2.069, 6.341], [5.007, 8.468, 11.683], [2.629, 6.923, 5.959], [2.055, 2.384, 12.492], [1.363, 6.406, 8.287], [2.473, 5.93, 10.626], [7.486, 5.762, 8.521], [6.693, 7.176, 8.407], [5.198, 10.013, 5.883], [8.524, 0.255, 9.749], [8.448, 8.192, 6.32], [7.558, 5.545, 10.149], [0.117, 8.595, 12.826], [10.499, 6.681, 5.919], [5.989, 3.708, 5.196], [3.677, 3.459, 9.922], [0.686, 7.767, 10.472], [3.377, 1.341, 7.136], [9.795, 3.036, 14.95], [1.363, 6.176, 6.659], [0.217, 1.695, 14.976], [5.959, 2.256, 5.946], [5.355, 9.96, 12.167], [1.162, 3.162, 7.022], [6.44, 9.789, 6.904], [7.462, 5.527, 12.873], [1.061, 6.283, 9.868], [9.711, 10.044, 10.674], [8.837, 1.728, 7.167], [5.156, 6.067, 5.827], [8.263, 9.516, 8.723], [6.666, 4.734, 7.566], [5.213, 7.354, 9.024], [10.473, 4.517, 12.128], [4.788, 8.552, 5.28], [6.334, 1.753, 12.964], [4.808, 5.865, 9.532], [4.737, 2.256, 7.046], [7.328, 0.595, 10.786], [1.644, 3.34, 8.578], [6.424, 5.077, 5.972], [6.745, 0.296, 12.28], [1.252, 1.754, 16.249], [3.628, 2.355, 12.874], [1.486, 3.895, 12.346], [8.926, 6.031, 7.837], [8.643, 1.626, 8.774], [3.774, 10.405, 6.552], [4.97, 2.343, 13.791], [7.551, 6.435, 11.543], [4.245, 7.67, 7.784], [7.83, 5.786, 5.472], [4.887, 8.523, 10.073], [1.404, 4.589, 6.336], [10.458, 5.656, 13.339], [10.002, 8.564, 11.312], [8.938, 6.659, 6.326], [8.978, 0.225, 6.554], [1.22, 1.584, 13.629], [2.813, 1.052, 8.634], [0.032, 5.265, 10.616], [2.508, 2.375, 9.58], [1.905, 1.784, 10.964], [3.855, 4.976, 10.487], [6.199, 7.348, 11.9], [8.029, 9.513, 7.112], [6.3, 9.774, 18.332], [9.822, 1.631, 23.509], [4.574, 9.464, 22.408], [1.075, 8.025, 23.933], [6.323, 1.629, 23.51], [1.016, 3.222, 18.222], [9.822, 6.88, 23.508], [4.509, 9.727, 20.279], [2.824, 8.348, 22.116], [8.072, 9.467, 22.411], [2.824, 6.877, 23.505], [9.893, 2.064, 18.16], [1.07, 5.584, 23.875], [1.073, 4.214, 22.407], [9.824, 5.865, 19.731], [8.068, 5.587, 23.882], [2.791, 0.646, 19.828], [1.146, 9.777, 20.169], [8.074, 2.779, 23.935], [9.556, 7.204, 18.169], [6.323, 3.1, 22.12], [4.673, 1.415, 15.061], [8.074, 8.028, 23.936], [4.572, 8.025, 23.934], [8.072, 4.217, 22.409], [4.555, 1.78, 20.143], [8.089, 8.558, 18.69], [6.34, 0.714, 19.796], [8.051, 9.742, 20.304], [2.823, 3.097, 22.114], [4.571, 2.776, 23.934], [4.632, 8.54, 18.685], [8.068, 0.338, 23.884], [9.811, 0.378, 21.924], [9.89, 4.63, 18.087], [4.602, 7.05, 20.07], [1.076, 2.776, 23.933], [2.819, 0.373, 21.923], [2.845, 5.922, 19.787], [6.376, 7.315, 18.216], [4.971, 6.284, 15.858], [4.655, 3.296, 18.739], [3.016, 2.194, 18.15], [2.908, 5.924, 14.35], [7.926, 4.646, 15.904], [1.074, 9.464, 22.407], [9.822, 8.352, 22.12], [6.318, 0.376, 21.924], [1.07, 0.334, 23.877], [4.573, 4.214, 22.407], [2.82, 5.623, 21.922], [1.149, 1.795, 19.853], [4.638, 4.513, 20.332], [6.323, 6.877, 23.509], [6.317, 5.626, 21.922], [6.39, 5.919, 19.889], [3.096, 9.951, 18.057], [8.062, 7.076, 20.136], [4.574, 0.334, 23.879], [6.145, 2.076, 18.171], [6.324, 8.35, 22.12], [8.072, 1.72, 19.935], [9.811, 5.627, 21.923], [6.778, 6.15, 16.548], [9.866, 0.685, 19.729], [9.823, 3.101, 22.12], [2.823, 1.628, 23.507], [2.779, 5.969, 16.354], [4.573, 5.583, 23.878], [1.104, 7.125, 16.142], [8.067, 4.534, 20.194], [1.164, 4.45, 20.043], [5.056, 5.904, 13.583], [3.066, 7.325, 18.016], [5.582, 3.781, 14.205], [9.662, 9.807, 18.246], [0.966, 8.401, 18.176], [3.164, 0.946, 16.404], [1.805, 6.956, 12.879], [9.908, 0.31, 15.094], [8.693, 7.588, 11.378], [1.099, 6.964, 19.811], [8.005, 7.525, 15.771], [1.464, 4.434, 16.495], [10.117, 5.323, 15.79], [3.3, 4.802, 18.149], [6.248, 4.754, 18.189], [9.089, 9.017, 14.449], [7.762, 9.995, 13.194], [8.061, 3.248, 18.298], [9.291, 3.471, 12.171], [7.876, 3.536, 13.781]]}, "structure_after_r2SCAN": {"cell_angstrom": [10.5, 10.5, 29.0], "elements": "Si O O O O O O Si O Si O O Si O Si Si O O O O O O O Si O Si Si Si O Si O O Si O Si O O O Si Si O O O O O O Si Si O O O O O O Si Si O O O O O Si Si O O O O Si O Si O Si O Hf Hf O Hf Hf Hf O O Hf Hf O O Hf Hf O Hf O O O O O O O Hf O Hf Hf O O O Hf O O O O O O Hf O O Hf O O O Hf O O O Hf O O O Hf O Hf O O O O O O O Hf Hf O Hf Hf O O O O Sm O O O Sm Sm Sm O O O O O Sm O O Sm O Sm O Sm", "tags": "00010101010100010110011010101001110000010110100111100011001011001011111012222121222122121121212221111221221122111111122222211221112121211221211111111111111111111111", "positions_angstrom": [[4.192, 7.309, 6.186], [10.113, 2.678, 6.862], [5.676, 0.878, 5.064], [4.726, 4.706, 11.798], [7.445, 2.252, 6.57], [4.082, 7.914, 12.598], [2.158, 2.069, 6.341], [5.197, 8.555, 11.642], [2.629, 6.923, 5.959], [2.266, 2.462, 12.479], [1.363, 6.406, 8.287], [2.687, 5.925, 10.569], [7.486, 5.762, 8.521], [6.693, 7.176, 8.407], [5.198, 10.013, 5.883], [8.63, 0.25, 9.708], [8.448, 8.192, 6.32], [7.684, 5.563, 10.13], [0.219, 8.777, 12.78], [10.499, 6.681, 5.919], [5.989, 3.708, 5.196], [3.774, 3.449, 9.785], [0.965, 7.866, 10.486], [3.377, 1.341, 7.136], [10.037, 3.068, 15.047], [1.363, 6.176, 6.659], [0.566, 1.827, 14.99], [5.959, 2.256, 5.946], [5.545, 10.033, 12.16], [1.162, 3.162, 7.022], [6.44, 9.789, 6.904], [7.768, 5.675, 12.793], [1.273, 6.36, 9.893], [9.911, 10.109, 10.535], [8.837, 1.728, 7.167], [5.156, 6.067, 5.827], [8.263, 9.516, 8.723], [6.666, 4.734, 7.566], [5.213, 7.354, 9.024], [10.76, 4.608, 12.101], [4.788, 8.552, 5.28], [6.464, 1.969, 12.718], [4.933, 5.839, 9.485], [4.737, 2.256, 7.046], [7.485, 0.562, 10.781], [1.644, 3.34, 8.578], [6.424, 5.077, 5.972], [6.885, 0.446, 12.265], [1.757, 2.064, 16.079], [3.795, 2.388, 13.004], [1.768, 3.984, 12.303], [8.926, 6.031, 7.837], [8.643, 1.626, 8.774], [3.774, 10.405, 6.552], [5.238, 2.463, 13.741], [7.803, 6.544, 11.436], [4.245, 7.67, 7.784], [7.83, 5.786, 5.472], [4.889, 8.545, 10.059], [1.404, 4.589, 6.336], [10.708, 5.711, 13.337], [10.234, 8.663, 11.233], [8.938, 6.659, 6.326], [8.978, 0.225, 6.554], [1.382, 1.65, 13.558], [2.813, 1.052, 8.634], [0.218, 5.376, 10.632], [2.567, 2.394, 9.549], [2.096, 1.818, 10.986], [4.007, 4.921, 10.431], [6.452, 7.48, 11.745], [8.029, 9.513, 7.112], [6.841, 9.708, 18.073], [10.391, 1.613, 23.272], [5.143, 9.446, 22.171], [1.644, 8.008, 23.696], [6.892, 1.611, 23.273], [1.538, 3.18, 18.008], [10.391, 6.862, 23.271], [5.086, 9.724, 20.055], [3.393, 8.33, 21.879], [8.64, 9.449, 22.174], [3.392, 6.859, 23.268], [10.469, 1.961, 17.934], [1.638, 5.567, 23.638], [1.642, 4.196, 22.17], [10.379, 5.825, 19.524], [8.637, 5.569, 23.645], [3.342, 0.668, 19.613], [1.69, 9.773, 19.949], [8.643, 2.762, 23.698], [10.182, 7.096, 17.841], [6.892, 3.082, 21.883], [5.203, 1.417, 14.957], [8.643, 8.011, 23.699], [5.141, 8.008, 23.697], [8.64, 4.199, 22.173], [5.099, 1.766, 19.928], [8.628, 8.482, 18.375], [6.877, 0.652, 19.544], [8.592, 9.682, 20.038], [3.392, 3.079, 21.878], [5.14, 2.758, 23.697], [5.161, 8.501, 18.508], [8.637, 0.32, 23.647], [10.38, 0.36, 21.688], [10.389, 4.542, 17.959], [5.115, 7.025, 19.894], [1.644, 2.758, 23.696], [3.387, 0.355, 21.686], [3.394, 5.873, 19.557], [6.84, 7.263, 18.106], [5.34, 6.538, 15.665], [5.173, 3.234, 18.487], [3.532, 2.132, 17.914], [3.288, 5.706, 14.204], [8.292, 4.803, 15.727], [1.642, 9.446, 22.17], [10.39, 8.334, 21.883], [6.887, 0.359, 21.687], [1.638, 0.317, 23.64], [5.142, 4.197, 22.17], [3.388, 5.605, 21.686], [1.683, 1.78, 19.66], [5.191, 4.471, 20.089], [6.892, 6.86, 23.272], [6.886, 5.608, 21.685], [6.935, 5.849, 19.679], [3.627, 9.922, 17.874], [8.654, 7.027, 19.828], [5.142, 0.317, 23.642], [6.623, 1.983, 17.912], [6.893, 8.333, 21.884], [8.597, 1.674, 19.671], [10.379, 5.609, 21.686], [7.088, 6.201, 16.407], [10.381, 0.641, 19.51], [10.391, 3.084, 21.883], [3.392, 1.61, 23.27], [3.289, 5.997, 16.159], [5.141, 5.566, 23.641], [1.746, 7.36, 15.622], [8.575, 4.497, 19.969], [1.754, 4.425, 19.834], [5.371, 5.962, 13.375], [3.588, 7.298, 17.831], [5.837, 3.866, 14.254], [10.161, 9.771, 18.008], [1.548, 8.458, 18.016], [3.524, 0.811, 16.087], [1.998, 7.176, 13.203], [10.411, 0.389, 15.257], [8.933, 7.68, 11.217], [1.645, 6.927, 19.626], [8.38, 7.699, 15.958], [1.862, 4.66, 16.457], [10.462, 5.596, 15.812], [3.893, 4.773, 17.883], [6.72, 4.732, 17.934], [9.297, 9.249, 14.501], [7.9, 10.35, 13.327], [8.577, 3.16, 17.925], [9.639, 3.495, 12.115], [8.189, 3.588, 13.715]]}, "notes_on_the_results": {"known_limit": "Where our DFT code holds a lanthanide's 4f shell in the core, it uses pslibrary's PAW files with an added f projector. That projector was set by agreement with VASP, so a repeat in VASP isn't wholly independent. "}, "run_times": ["melt and quench of 2 cells with the learned potential PET-MAD, 64 runs (164 atoms): 2,172 to 5,386 s each on 4 vCPUs (AMD EPYC, Intel Xeon).", "r²SCAN relaxation in our DFT code, 128 runs (164 atoms): 154 to 1,190 s each on 16 vCPUs (AMD EPYC, Intel Xeon).", "HSE06 single point in our DFT code, 4 runs (164 atoms): 457 to 624 s each on 16 vCPUs (AMD EPYC)."]}